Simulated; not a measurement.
{"material": "amorphous SiO₂/largely crystalline HfO₂ with an oxide layer of 50% Ac and 50% Hg", "family": "dipole layers between amorphous silica and largely crystalline hafnia", "design": {"dopant": "Hg", "codopant": "Ac", "share": 50}, "added_cations_1e14_per_cm2": {"Ac": 3.63, "Hg": 3.63}, "method": "Learned potentials made this structure. NEP89 quenched the two films, and PET-MAD relaxed them, and then, with every mass set to 25 u, melted the middle of the stack at 5000 K, held it at 3200 K for 4.5 ps, cooled it to 1400 K in 9 ps and then to 100 K, and relaxed it. r²SCAN at 500 eV (PAW, Γ point, dipole correction) then relaxed it for up to 12 steps, towards 0.12 eV/Å. Atoms tagged 0 stayed where the potentials put them, and those tagged 2 moved as one body. The undoped stacks' and crystalline oxides' values were calculated beforehand in the DFT code, with the same PAW files. A threshold shift is the vacuum step of a blank, which is the same stack with a layer of HfO₂, less this stack's.", "check_against_measurements": "This method missed its check: for six elements, differences between mean shifts were 0.32 V off, where 0.25 was allowed and predicting no change gives 0.44. That supports a large change's direction, and not its size. The other quantities are unchecked. No measured shift was compared for Ac. No measured shift was compared for Hg.", "limits": "There is no silicon channel, gate metal or fixed charge, and the layer was put at the interface by hand. The potentials have no explicit long-range electrostatics. PET-MAD's energies favour large dipoles more than r²SCAN's do, so it probably exaggerates differences between layers. The slab's free faces can set its gap. The melt's height is fixed by an assumed volume for each oxide, which the added thickness mostly repeats.", "note": "This is one small glass. Its step scatters from glass to glass by 0.6 to 1.2 V, depending on the layer, so only the mean of many is a prediction. A state's shares are as the DFT code divides it among the atoms, and another division would give other shares.", "zero_of_the_shifts": "The blank only adds HfO₂ to HfO₂, which should shift nothing, yet its vacuum step lies 0.26 ± 0.05 V from that of the stack with no layer, for an unknown cause. So the zero of these shifts is unsure by about that much, and those from the blank were mostly more negative than the measured ones.", "r2SCAN": {"vacuum_step_hafnia_less_silica_eV": -0.843, "slab_gap_eV": 1.819, "highest_filled_state_shares": {"Si": 0.0, "O": 0.96, "Hf": 0.04, "Hg": 0.0, "Ac": 0.0}, "lowest_empty_state_shares": {"Si": 0.0, "O": 0.96, "Hf": 0.02, "Hg": 0.02, "Ac": 0.0}, "threshold_shift_V": -0.762, "largest_force_left_eV_per_angstrom": 2.027, "dopants": {"Ac": {"effective_coordination_number": 5.79, "oxygen_bond_angstrom": 2.541, "share_of_its_oxygens_on_Si": 0.35, "share_of_its_oxygens_on_Hf": 0.69}, "Hg": {"effective_coordination_number": 3.39, "oxygen_bond_angstrom": 2.368, "share_of_its_oxygens_on_Si": 0.54, "share_of_its_oxygens_on_Hf": 0.54}}, "Si_O_Si_bridges": 42, "oxygens_on_one_Si": 12, "O_O_bonds": 1}, "structure_from_the_learned_potentials": {"cell_angstrom": [10.5, 10.5, 30.0], "elements": "Si Si O O Si O O Si O Si Si Si O O O O Si Si O O O O Si O O O O O Si O Si O O O O O Si O Si O Si O O O O O O O O O Si O Si Si Si Si O Si O O O O O Si Si O O O O O O Si O Hf O Hf O O O O O O O O O Hf O Hf Hf O O O O O O Hf Hf O Hf Hf O O O O O O Hf Hf O Hf Hf Hf O O Hf O Hf O O Hf O Hf O O Hf Hf O Hf O O O O O O Hf O O O O Hf O Hf O O Hg Ac Ac O O Ac O O O O Ac Hg O O O Hg Hg O", "tags": "011000010001101000101101010110100101011010111000000101110001111011010101222121111121211212211212111121122221112122212222222212112221112211221111111111111111111111", "positions_angstrom": [[4.136, 7.156, 6.598], [3.65, 9.867, 17.542], [7.968, 2.571, 11.34], [8.192, 3.64, 8.917], [0.783, 10.255, 6.25], [3.46, 0.611, 9.283], [5.888, 6.121, 8.817], [2.673, 6.656, 11.068], [10.328, 5.417, 8.195], [1.398, 2.364, 6.744], [1.23, 7.497, 6.17], [6.316, 7.378, 12.88], [9.592, 7.927, 15.24], [1.045, 3.868, 6.32], [2.937, 2.659, 10.559], [9.166, 0.664, 9.116], [3.33, 0.616, 7.675], [4.938, 7.411, 9.214], [5.297, 6.062, 12.947], [4.761, 0.127, 7.136], [4.333, 3.592, 13.549], [9.511, 5.412, 14.299], [5.347, 4.935, 7.795], [3.216, 0.503, 12.065], [4.253, 4.158, 8.704], [5.422, 8.619, 13.312], [7.31, 9.97, 7.351], [1.368, 6.834, 10.118], [8.724, 6.76, 11.156], [4.71, 5.647, 6.479], [8.736, 3.638, 10.416], [0.608, 2.029, 8.125], [0.932, 1.259, 5.615], [1.1, 0.752, 10.425], [3.703, 7.352, 8.157], [2.894, 5.058, 10.88], [5.804, 9.42, 7.42], [5.241, 4.015, 11.108], [8.802, 4.096, 14.93], [8.168, 1.87, 6.97], [0.008, 1.521, 9.524], [9.794, 10.191, 6.847], [4.451, 9.786, 16.099], [1.42, 9.389, 14.622], [2.339, 7.014, 12.557], [0.265, 6.257, 5.726], [1.03, 7.616, 7.799], [5.348, 8.243, 6.352], [2.071, 10.156, 7.269], [5.714, 8.797, 8.923], [7.937, 3.423, 7.343], [10.224, 2.928, 10.349], [8.584, 0.428, 7.594], [2.726, 1.036, 10.665], [3.863, 3.942, 10.262], [9.097, 6.98, 14.051], [6.418, 3.913, 7.166], [10.377, 4.962, 6.633], [2.784, 7.264, 5.742], [4.117, 7.347, 10.61], [10.166, 7.372, 20.878], [8.814, 5.116, 11.048], [8.862, 2.821, 13.889], [0.256, 6.779, 8.964], [5.367, 4.451, 12.683], [7.179, 7.251, 11.448], [2.973, 2.084, 7.046], [9.393, 7.294, 9.756], [0.846, 8.879, 5.399], [7.459, 7.198, 14.064], [8.918, 4.305, 6.388], [7.544, 2.579, 12.906], [3.627, 0.289, 24.537], [10.247, 7.287, 23.073], [6.113, 2.037, 22.773], [9.156, 1.813, 17.202], [6.111, 5.536, 22.78], [1.95, 5.881, 19.799], [1.705, 7.405, 16.605], [10.438, 3.624, 20.844], [2.563, 3.03, 19.239], [2.177, 0.821, 20.509], [0.862, 9.035, 22.781], [9.54, 7.237, 12.487], [0.86, 5.538, 22.786], [0.508, 9.035, 16.451], [2.062, 10.057, 17.257], [2.334, 2.038, 24.165], [3.835, 1.915, 20.376], [8.876, 3.786, 24.542], [8.837, 2.042, 22.578], [5.712, 2.205, 19.516], [7.424, 1.022, 16.451], [3.59, 2.044, 22.581], [4.963, 0.211, 20.971], [10.247, 3.787, 23.07], [0.617, 1.814, 19.937], [9.623, 3.605, 16.252], [2.567, 2.263, 17.23], [3.889, 5.608, 20.334], [6.112, 9.036, 22.778], [4.041, 8.693, 18.569], [1.962, 4.103, 16.749], [3.588, 9.035, 22.584], [3.625, 3.786, 24.54], [8.834, 5.536, 22.585], [2.333, 5.536, 24.17], [9.304, 9.048, 20.162], [4.908, 7.243, 20.861], [5.493, 9.091, 19.968], [2.333, 9.035, 24.168], [5.938, 1.639, 17.662], [8.876, 0.29, 24.532], [8.874, 7.287, 24.543], [7.582, 9.035, 24.166], [10.466, 5.593, 18.116], [10.25, 0.287, 23.065], [6.435, 3.786, 24.591], [3.584, 5.536, 22.583], [7.584, 2.038, 24.162], [3.624, 7.286, 24.538], [5.0, 0.288, 23.067], [6.437, 0.289, 24.591], [1.184, 3.785, 24.597], [8.445, 5.122, 17.644], [7.582, 5.536, 24.168], [4.701, 3.872, 20.991], [10.416, 5.544, 20.112], [1.187, 0.288, 24.591], [1.184, 7.289, 24.601], [6.434, 7.287, 24.594], [7.427, 6.727, 17.342], [8.44, 5.157, 19.65], [9.661, 8.979, 18.165], [4.996, 3.786, 23.066], [8.836, 9.033, 22.583], [0.678, 1.812, 17.896], [9.052, 1.62, 19.181], [0.862, 2.039, 22.778], [4.997, 7.285, 23.067], [10.14, 0.213, 20.932], [2.237, 5.812, 17.65], [7.425, 8.684, 20.122], [7.51, 3.254, 17.924], [1.032, 3.487, 12.405], [3.256, 7.929, 14.469], [7.62, 3.051, 20.477], [6.876, 4.059, 13.1], [2.393, 1.874, 15.202], [4.471, 1.088, 14.097], [9.816, 0.225, 16.048], [4.104, 5.575, 18.398], [4.63, 2.556, 16.449], [6.242, 10.156, 18.334], [7.456, 8.955, 16.634], [5.448, 5.025, 15.926], [6.656, 1.358, 13.306], [3.911, 0.878, 18.241], [3.607, 5.859, 15.714], [2.331, 4.32, 14.522], [0.652, 0.945, 14.346], [7.458, 4.601, 15.676]]}, "structure_after_r2SCAN": {"cell_angstrom": [10.5, 10.5, 30.0], "elements": "Si Si O O Si O O Si O Si Si Si O O O O Si Si O O O O Si O O O O O Si O Si O O O O O Si O Si O Si O O O O O O O O O Si O Si Si Si Si O Si O O O O O Si Si O O O O O O Si O Hf O Hf O O O O O O O O O Hf O Hf Hf O O O O O O Hf Hf O Hf Hf O O O O O O Hf Hf O Hf Hf Hf O O Hf O Hf O O Hf O Hf O O Hf Hf O Hf O O O O O O Hf O O O O Hf O Hf O O Hg Ac Ac O O Ac O O O O Ac Hg O O O Hg Hg O", "tags": "011000010001101000101101010110100101011010111000000101110001111011010101222121111121211212211212111121122221112122212222222212112221112211221111111111111111111111", "positions_angstrom": [[4.136, 7.156, 6.598], [3.885, 9.443, 17.554], [7.975, 2.464, 11.222], [8.192, 3.64, 8.917], [0.783, 10.255, 6.25], [3.46, 0.611, 9.283], [5.888, 6.121, 8.817], [2.687, 6.633, 11.063], [10.328, 5.417, 8.195], [1.398, 2.364, 6.744], [1.23, 7.497, 6.17], [6.421, 7.188, 12.907], [9.782, 7.574, 15.268], [1.045, 3.868, 6.32], [2.895, 2.645, 10.527], [9.166, 0.664, 9.116], [3.33, 0.616, 7.675], [4.938, 7.411, 9.214], [5.371, 5.892, 12.976], [4.761, 0.127, 7.136], [4.445, 3.367, 13.589], [9.613, 5.131, 14.217], [5.347, 4.935, 7.795], [3.147, 0.479, 12.058], [4.253, 4.158, 8.704], [5.58, 8.456, 13.372], [7.31, 9.97, 7.351], [1.383, 6.816, 10.106], [8.787, 6.676, 11.168], [4.71, 5.647, 6.479], [8.767, 3.584, 10.392], [0.608, 2.029, 8.125], [0.932, 1.259, 5.615], [1.087, 0.7, 10.403], [3.703, 7.352, 8.157], [2.923, 5.044, 10.865], [5.804, 9.42, 7.42], [5.231, 3.915, 11.108], [8.922, 3.791, 14.83], [8.168, 1.87, 6.97], [0.016, 1.498, 9.514], [9.794, 10.191, 6.847], [4.672, 9.324, 16.118], [1.664, 8.93, 14.693], [2.368, 6.944, 12.566], [0.265, 6.257, 5.726], [1.03, 7.616, 7.799], [5.348, 8.243, 6.352], [2.071, 10.156, 7.269], [5.714, 8.797, 8.923], [7.937, 3.423, 7.343], [10.264, 2.902, 10.352], [8.584, 0.428, 7.594], [2.693, 1.024, 10.645], [3.858, 3.909, 10.252], [9.223, 6.71, 14.036], [6.418, 3.913, 7.166], [10.377, 4.962, 6.633], [2.784, 7.264, 5.742], [4.124, 7.346, 10.61], [10.419, 6.943, 20.849], [8.882, 5.04, 11.062], [8.948, 2.579, 13.736], [0.256, 6.779, 8.964], [5.414, 4.264, 12.695], [7.238, 7.132, 11.472], [2.973, 2.084, 7.046], [9.404, 7.271, 9.777], [0.846, 8.879, 5.399], [7.585, 6.942, 14.075], [8.918, 4.305, 6.388], [7.599, 2.399, 12.791], [3.859, -0.142, 24.521], [10.479, 6.856, 23.057], [6.345, 1.607, 22.757], [9.362, 1.431, 17.068], [6.343, 5.106, 22.764], [2.169, 5.361, 19.811], [1.934, 7.051, 16.72], [10.537, 3.212, 20.799], [2.591, 2.179, 19.468], [2.372, 0.729, 20.161], [1.094, 8.605, 22.765], [9.636, 7.101, 12.498], [1.091, 5.107, 22.77], [0.72, 8.641, 16.483], [2.289, 9.779, 17.254], [2.566, 1.607, 24.149], [4.282, 1.505, 20.411], [9.107, 3.355, 24.526], [9.068, 1.612, 22.562], [5.99, 1.786, 19.476], [7.632, 0.627, 16.343], [3.821, 1.614, 22.565], [5.166, -0.238, 20.963], [10.478, 3.356, 23.054], [0.479, 1.421, 19.881], [9.79, 3.252, 16.112], [2.703, 1.612, 17.161], [4.11, 5.227, 20.348], [6.344, 8.606, 22.762], [4.205, 8.276, 18.61], [2.277, 3.515, 17.037], [3.819, 8.604, 22.568], [3.857, 3.356, 24.524], [9.065, 5.105, 22.569], [2.565, 5.105, 24.154], [9.514, 8.58, 20.131], [5.144, 6.836, 20.854], [5.748, 8.647, 19.925], [2.565, 8.605, 24.152], [6.19, 1.203, 17.597], [9.108, -0.141, 24.516], [9.106, 6.856, 24.527], [7.814, 8.605, 24.15], [10.711, 5.164, 18.067], [10.482, -0.143, 23.049], [6.666, 3.355, 24.575], [3.816, 5.105, 22.567], [7.816, 1.607, 24.146], [3.856, 6.855, 24.522], [5.232, -0.143, 23.051], [6.668, -0.142, 24.575], [1.416, 3.355, 24.581], [8.648, 4.746, 17.558], [7.814, 5.105, 24.152], [4.966, 3.457, 20.94], [10.623, 5.136, 20.052], [1.419, -0.143, 24.575], [1.416, 6.858, 24.585], [6.666, 6.857, 24.578], [7.625, 6.334, 17.332], [8.665, 4.852, 19.574], [9.888, 8.577, 18.164], [5.228, 3.356, 23.05], [9.068, 8.602, 22.567], [0.764, 1.462, 17.888], [9.1, 1.18, 19.124], [1.094, 1.608, 22.762], [5.229, 6.854, 23.051], [10.466, -0.269, 20.885], [2.446, 5.362, 17.651], [7.654, 8.178, 20.11], [7.714, 2.888, 17.862], [1.059, 3.48, 12.372], [3.504, 7.426, 14.532], [7.778, 2.869, 20.512], [6.942, 3.874, 13.041], [2.469, 1.431, 15.169], [4.642, 0.64, 14.029], [10.125, -0.115, 15.995], [4.339, 5.111, 18.428], [4.828, 2.062, 16.385], [6.456, 9.743, 18.318], [7.641, 8.556, 16.525], [5.518, 4.352, 15.921], [6.743, 1.151, 13.174], [4.18, 0.462, 18.234], [3.644, 5.27, 15.775], [2.365, 3.813, 14.606], [0.934, 0.328, 14.039], [7.595, 4.258, 15.619]]}, "run_times": ["melt and quench of 2 cells with the learned potential PET-MAD, 64 runs (162 atoms): 2,187 to 12,971 s each on 4 vCPUs (AMD EPYC, Intel Xeon).", "r²SCAN relaxation, 117 runs (162 atoms): 395 to 4,771 s each on 16 vCPUs (AMD EPYC, Intel Xeon).", "HSE06 single point (162 atoms): 1,364 s on 16 vCPUs (AMD EPYC)."]}